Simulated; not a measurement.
{"material": "amorphous Hf₇₀Ga₃₀ oxide", "nominal_atomic_percent": {"Ga": 10.53, "Hf": 24.56, "O": 64.91}, "how_its_cells_were_made": "The learned potential PET-MAD-S 1.6 cooled 6 melts of about 98 atoms (starting temperature 4200 to 4400 K) at 92 to 97 K/ps, with its pressure corrected to DFT's, to 45% of their starting temperature, and then to 300 K in a few ps. VASP, in r²SCAN+rVV10 without spin, then relaxed each glass's atoms and volume at 0 K. Springs kept the hot anions from pairing. So fast a quench leaves more disorder than a real glass has, and the composition may really crystallise or unmix.", "cell": "Number 4 of 6. One cell's values scatter about the glass's.", "atoms_in_the_cell": {"Ga": 10, "Hf": 24, "O": 63}, "structure": {"method": "A learned potential's quench, last relaxed in r²SCAN+rVV10 by our DFT code.", "cubic_cell_side_angstrom": 10.692, "positions_angstrom": {"Ga": [[6.3, 2.05, 5.53], [4.24, 0.2, 5.63], [3.59, 3.05, 4.64], [0.49, 1.96, 7.12], [4.89, 3.07, 7.88], [9.41, 9.91, 3.14], [10.53, 7.09, 2.09], [0.16, 1.35, 1.25], [1.16, 0.87, 4.58], [5.96, 1.49, 10.65]], "Hf": [[5.03, 6.04, 10.0], [1.47, 7.78, 4.51], [5.06, 8.69, 7.73], [8.46, 10.2, 6.56], [3.02, 3.34, 0.05], [8.1, 2.47, 8.03], [3.22, 0.83, 2.06], [4.77, 9.14, 0.46], [8.74, 5.96, 9.75], [2.82, 6.18, 2.04], [5.57, 3.83, 2.28], [8.46, 5.54, 4.28], [7.69, 7.44, 1.39], [2.98, 5.5, 7.09], [6.91, 5.5, 7.08], [1.64, 7.2, 9.89], [8.47, 10.05, 10.3], [2.54, 0.14, 9.7], [6.42, 9.69, 3.38], [0.84, 4.57, 4.71], [10.17, 6.63, 7.01], [8.7, 2.84, 2.39], [4.73, 6.78, 4.59], [1.11, 9.6, 7.06]], "O": [[8.82, 5.16, 6.24], [4.95, 10.5, 2.18], [4.79, 4.35, 0.42], [6.51, 10.42, 10.65], [3.81, 2.72, 2.04], [6.83, 2.36, 1.4], [5.41, 3.04, 4.16], [5.34, 4.97, 8.34], [7.44, 4.45, 2.86], [3.86, 3.93, 6.26], [1.24, 0.89, 2.74], [2.41, 4.05, 3.67], [1.09, 2.56, 5.45], [0.0, 6.38, 9.04], [1.53, 9.07, 9.1], [5.66, 7.9, 9.52], [3.77, 7.25, 0.52], [8.55, 8.1, 10.31], [4.19, 9.86, 9.23], [9.89, 8.75, 7.07], [5.84, 0.43, 4.66], [9.79, 3.99, 3.79], [1.04, 5.0, 6.76], [0.05, 8.65, 3.14], [10.43, 6.52, 4.98], [3.54, 9.57, 6.65], [8.1, 9.49, 1.87], [9.91, 2.91, 0.95], [1.78, 1.67, 0.33], [4.66, 5.59, 2.89], [8.22, 9.73, 4.57], [6.28, 2.28, 9.05], [1.05, 6.07, 3.09], [3.27, 3.4, 8.81], [3.19, 6.49, 8.85], [4.87, 1.56, 6.73], [9.42, 6.12, 1.01], [1.3, 7.52, 1.06], [5.47, 8.55, 4.59], [7.97, 1.48, 6.19], [4.87, 6.87, 6.73], [8.5, 7.16, 3.18], [6.93, 5.99, 0.15], [8.52, 0.39, 8.56], [2.13, 5.07, 0.43], [2.81, 6.19, 5.19], [1.71, 0.78, 7.94], [2.87, 9.9, 0.81], [8.2, 6.83, 7.97], [6.6, 5.9, 5.07], [9.33, 1.06, 2.98], [5.91, 8.13, 1.9], [1.41, 7.62, 6.67], [10.51, 0.41, 6.17], [4.12, 1.38, 10.66], [3.17, 1.16, 4.39], [6.67, 3.49, 6.73], [10.16, 10.64, 0.36], [1.54, 9.75, 5.02], [8.04, 4.4, 8.79], [3.14, 7.76, 3.35], [6.7, 9.46, 7.11], [10.04, 2.79, 8.14]]}}, "density": {"method": "The volume that VASP's r²SCAN+rVV10 gave after the learned potential's quench.", "known_error": "It was 4% from the measured density (root mean square) in 45 oxide glasses and dense films.", "g_per_cm3": 8.14}, "thermal_conductivity": {"method": "Calculated by the harmonic theory of Allen and Feldman, in r²SCAN+rVV10 without spin, by our plane-wave PAW DFT code. That relaxed the cell's atoms again at its volume, to 0.003 eV/Å, and found its force constants by perturbation theory, at 500 eV and Γ. They were interpolated to 4×4×4 wavevectors, with the long-ranged forces of the Born charges. A mode's diffusivity sums its couplings to the others by the heat flux, and we gave that sum's delta function a Gaussian's standard deviation of 1.1 meV, which is four spacings of the lower half of the modes. The modes have Bose–Einstein statistics, and the structure is frozen at every temperature. Anharmonicity, the long free paths of sound waves, any electrons' heat and a film's interfaces are left out.", "known_error": "It usually reads low, and it failed its check on films. For about 55 bulk oxide glasses at room temperature, it gave a median 0.8 of the measured value, and 0.65 to 1.1 for eight in ten. About a quarter of those were measured as diffusivities, which we multiplied by our own heat capacities. For 19 oxide and nitride films the median was 0.8 too, but that range was 0.5 to 1.6, and it predicted the changes between one laboratory's films no better than assuming none. In–Zn and In–Ga–Zn oxides read 0.45 to 0.75, and no oxide of Hf or Zr could be checked. Other temperatures are nearly unchecked, and the cold values can be much lower still, as Si₃N₄'s was at 100 K.", "at_300_k_w_per_m_k": 0.778, "along_x_y_and_z_at_300_k_w_per_m_k": [0.737, 0.78, 0.816], "by_temperature_w_per_m_k": {"100 K": 0.393, "150 K": 0.533, "200 K": 0.64, "250 K": 0.72, "300 K": 0.778, "400 K": 0.851, "500 K": 0.893, "600 K": 0.918}}, "dielectric_response": {"method": "Perturbation theory in r²SCAN+rVV10 by our DFT code, on a shifted 2×2×2 mesh, with the ions' part from the harmonic modes at Γ. One soft mode can dominate that part in a cell.", "known_error": "These weren't themselves checked against measurements. In 356 oxide cells both constants were a median 2% above those of a method in VASP, whose static constant erred by about 25% against measured oxides. That one was 1.6 to 1.8 times too high for five of nine films with much La or Zr, and only 0.4 to 0.6 of the four highest measured constants, those of Nb₂O₅, SrTa₂O₆, LaLuO₃ and a bismuth borate.", "electronic_dielectric_constant": 4.03, "static_dielectric_constant": 17.7, "mean_born_charges_e": {"Ga": 3.11, "Hf": 4.81, "O": -2.33}}, "run_times": ["r²SCAN+rVV10 relaxation, perturbation theory with a field and Allen–Feldman sums in our DFT code (97 atoms): 700 s on 16 vCPUs (AMD EPYC)."]}